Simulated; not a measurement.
{"formula": "C15H14Cl2", "space_group": "P-1", "property": "Bader charges", "method": {"name": "r²SCAN+rVV10, with Bader's analysis of the density", "program": "our DFT code", "known_error": "In our tests on over 100 crystals, our DFT code's and VASP's mean charges of an element differed by 0.01 e in the median, and by about 0.3 e at most, in perchlorates, where our DFT code's match a calculation with all the electrons."}, "notes": ["Sites are numbered by element in the order of the structure's list, and are given only where an element's atoms differ by 0.05 e or more.", "A Bader charge is not an oxidation state: in a salt it's usually smaller, and in an alloy it also counts how the atoms share the space.", "Our own script averages the atoms' charges, and gives any maximum of the density on a bond between two like atoms of a non-metal or metalloid to those atoms.", "The remaining notes are on the crystal's structure and ground state.", "In a crystal of molecules, the gap in r²SCAN+rVV10 was typically 35 to 45% narrower than by G₀W₀ in our tests."], "values": {"mean_charges_e": {"C": -0.01, "H": 0.05, "Cl": -0.27}, "charges_of_unlike_sites_e": {"C1": -0.02, "C2": -0.19, "C3": 0.13, "C4": -0.21, "C5": -0.04, "C6": -0.02, "C7": 0.01, "C8": 0.07, "C9": -0.04, "C10": 0.06, "C11": -0.02, "C12": 0.23, "C13": -0.03, "C14": -0.02, "C15": -0.04, "H1": 0.02, "H2": 0.04, "H3": 0.07, "H4": 0.04, "H5": 0.04, "H6": 0.04, "H7": 0.06, "H8": 0.06, "H9": 0.06, "H10": 0.03, "H11": 0.04, "H12": 0.04, "H13": 0.07, "H14": 0.03}, "mean_basin_volumes_Å3": {"C": 10.3, "H": 6.7, "Cl": 30.5}}, "structure": {"cell": {"a": 5.96, "b": 10.107, "c": 11.05, "alpha": 101.49, "beta": 97.78, "gamma": 101.66}, "sites": [["C", "2i", 0.0049, 0.2393, 0.2556], ["C", "2i", 0.0093, 0.7737, 0.5045], ["C", "2i", 0.1003, 0.2745, 0.4001], ["C", "2i", 0.1053, 0.8046, 0.4207], ["C", "2i", 0.1168, 0.8453, 0.2086], ["C", "2i", 0.1661, 0.4299, 0.3932], ["C", "2i", 0.1887, 0.4776, 0.1105], ["C", "2i", 0.2306, 0.8468, 0.3292], ["C", "2i", 0.2438, 0.8946, 0.1238], ["C", "2i", 0.2423, 0.3468, 0.2789], ["C", "2i", 0.343, 0.2625, 0.3663], ["C", "2i", 0.3476, 0.4096, 0.1818], ["C", "2i", 0.4011, 0.0572, 0.7252], ["C", "2i", 0.4742, 0.8931, 0.3599], ["C", "2i", 0.4845, 0.9455, 0.1573], ["H", "2i", 0.0018, 0.1345, 0.2045], ["H", "2i", 0.0208, 0.4775, 0.3734], ["H", "2i", 0.0704, 0.1946, 0.8173], ["H", "2i", 0.0305, 0.3995, 0.0621], ["H", "2i", 0.1515, 0.7259, 0.7731], ["H", "2i", 0.1533, 0.8939, 0.0315], ["H", "2i", 0.1424, 0.5595, 0.1758], ["H", "2i", 0.214, 0.0193, 0.6982], ["H", "2i", 0.2742, 0.5224, 0.042], ["H", "2i", 0.3052, 0.4965, 0.4674], ["H", "2i", 0.3562, 0.1587, 0.3212], ["H", "2i", 0.4169, 0.0129, 0.9077], ["H", "2i", 0.4361, 0.1086, 0.5486], ["H", "2i", 0.4944, 0.3178, 0.4386], ["Cl", "2i", 0.3863, 0.4622, 0.7409], ["Cl", "2i", 0.422, 0.275, 0.0702]], "relaxed_in": "r²SCAN+rVV10", "starting_structure": "a measured one from the Crystallography Open Database"}, "ground_state": {"method": "r²SCAN+rVV10", "program": "our DFT code", "energy_above_hull_meV_per_atom": 257, "magnetic_order": "none"}, "run_times": {"this_property": ["Our DFT code, r²SCAN+rVV10 single point with Bader charges (62 atoms, 72 k-points): 55 s on 16 vCPUs (AMD EPYC)."]}}